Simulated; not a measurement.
{"formula": "TiSnO4", "space_group": "I4_1md", "property": "point defect", "of": {"defect": "interstitial H"}, "method": {"name": "DD-RSH-CAM supercell at one k-point, with the atoms held where r²SCAN left them after a search in PBEsol, and corrected for its size", "program": "Our DFT code for the hybrid's energies, with VASP 6.6.1 for the search and the defect's orbitals, our DFT code for the band gap and the permittivities, and pydefect 0.10.1 for the correction", "known_error": "This sort of defect wasn't checked systematically, but donors' levels deeper than 0.1 eV were 0.4 eV from measured ones on average, and anion vacancies' 0.2 eV. Those checks against measurement, and any on this hybrid's levels in the notes, took its energies from VASP, and weren't repeated with our DFT code's, which are used here."}, "notes": ["Charges from +1 to −1 were calculated, in a supercell of 96 atoms whose images lie 11.2 Å apart. There, at one mean-value k-point, away from Γ, VASP relaxed twelve defect structures with PBEsol, and then, with r²SCAN, the best at each charge that the defect held. A relaxation stops, often at its first step in the second functional, once it is predicted to gain under 4 meV more in the first or 8 meV in the second, and that gain is counted. One that runs out of steps may have up to 50 meV left. The size correction (after Kumagai and Oba) uses a static permittivity of 26 to 137 by axis.", "Only its likeliest places were calculated, so a lower one may have been missed. Only the nearest neighbours are listed, so longer bonds may be left out.", "The remaining notes are on the crystal's structure and ground state.", "The gap in r²SCAN is typically 20 to 30% too narrow, by our tests."], "structure": {"cell": {"a": 6.618, "c": 6.177}, "sites": [["Ti", "4a", 0, 0, 0], ["Sn", "4a", 0, 0, 0.4978], ["O", "8b", 0, 0.1932, 0.7589], ["O", "8b", 0, 0.1965, 0.2363]], "relaxed_in": "r²SCAN", "starting_structure": "a calculated one from the Alexandria database"}, "values": {"host_band_gap_eV": 4.55, "stable_charges": [1, 0], "further_charges_may_be_stable": true, "transition_levels": [{"charges": "+1/0", "above_valence_band_eV": 3.6, "below_conduction_band_eV": 0.95}]}, "ground_state": {"method": "r²SCAN", "program": "our DFT code", "energy_above_hull_meV_per_atom": 49, "magnetic_order": "none"}, "notes_on_the_results": {"notes": ["VASP then ran DD-RSH-CAM on three of the defect's structures and on the perfect cell, with the atoms held. Those are the states that were stable in r²SCAN or might become so, and the hybrid hasn't tested any other charge. The valence-band top is the perfect cell's highest level, moved by r²SCAN's step from its k-point to the true top, and the gap of 4.5 eV is DD-RSH-CAM's by our DFT code. These values leave out spin–orbit coupling, which hardly changes the ground state's gap. DD-RSH-CAM's share of exact exchange falls from 100% at short range to 19% at long range, which is the inverse of the crystal's electronic permittivity, and is half way between at 0.3 Å. Where a band edge is made of d levels whose shell isn't full, DD-RSH-CAM's gap can be far too wide: by 1 to 3 eV in the monoxides from MnO to NiO (Liu et al., 2020, J. Phys.: Condens. Matter 32, 015502). In our tests it is 0.7 eV too wide in TiO₂, whose shell is empty, and in LiCoO₂, whose cobalt has no moment, it is 6.5 eV where HSE06 gives 4.2. Our DFT code then ran each of VASP's DD-RSH-CAM supercells again, with its own PAW files, starting from VASP's spins, and sought no other spin. The hybrid's energies and forces, the potentials for its size corrections and the perfect cell's levels are all our DFT code's. VASP's runs give only the shapes and heights of the defect's orbitals, which decide whether a state counts, and the atoms' shares of the spin.", "As the Fermi level rises through the gap, the defect's charge goes from +1 to 0. (+1/0) lies 3.60 eV above the valence-band top and 0.95 eV below the conduction-band bottom. No negative state was found to be stable in the gap (but no starting structure put a second electron into the first one's distortion).", "Counting from the valence-band top, the study from r²SCAN's energies, in HSE06's gap of 3.4 eV, has (+1/0) at 3.18 eV. That puts (+1/0) 0.26 eV below HSE06's conduction-band bottom. That study's energy at a charge of 0 isn't plain r²SCAN's, whose self-interaction tends to spread a carrier. The trapped electron's energy is taken from its orbital, as calculated in the same structure without that carrier.", "At a charge of +1, it has 1 O at 0.99 Å. At a charge of 0, with one unpaired electron and 90% of the atoms' spin on one Ti, it has 1 O at 0.99 Å.", "The remaining notes are on the crystal's structure and ground state.", "Another structure of this formula, one from the Materials Project in space group Cmmm, lies 24 meV per atom below the crystal."]}, "run_times": {"this_property": ["Our DFT code, r²SCAN DFPT permittivity and Born charges with their ground state (12 atoms, 5×5×5 k-mesh, further k-points of its own for the field's response): 9 s on 16 vCPUs (AMD EPYC).", "Our DFT code, RPA@r²SCAN dielectric matrix at one q-point with its ground state (12 atoms, 4 k-points, 1,214 empty bands, 150 eV screening cutoff): 29 s on 16 vCPUs (AMD EPYC).", "Our DFT code, DD-RSH-CAM single point (12 atoms, 4×4×4 k-mesh): 24 s on 16 vCPUs (AMD EPYC).", "Our DFT code, r²SCAN single point (12 atoms, 4×4×4 k-mesh): 8 s on 4 vCPUs (AMD EPYC).", "Our DFT code, HSE06 single point (12 atoms, 4×4×4 k-mesh): 14 s on 16 vCPUs (AMD EPYC).", "Our DFT code, r²SCAN single point with band energies (12 atoms, 5×5×5 k-mesh, bands at 4 k-points): 9 s on 4 vCPUs (AMD EPYC).", "Our DFT code, r²SCAN DFPT Γ-point phonons, permittivity and Born charges with their ground state (12 atoms, 5×5×5 k-mesh, further k-points of its own for the field's response): 26 s on 16 vCPUs (AMD EPYC).", "Our DFT code, r²SCAN DFPT Γ-point phonons with their ground state (12 atoms, 8×8×8 k-mesh): 53 s on 16 vCPUs (AMD EPYC).", "pydefect, finite-size charge corrections, 22 runs: 2 to 4 s each on 4 vCPUs, summing to 55 s.", "Our DFT code, DD-RSH-CAM single point of a supercell, 4 runs (1 k-point): from 4.2 min (97 atoms) to 20 min (97 atoms, spin-polarised) on 4 vCPUs (Intel Xeon), summing to 34 min.", "Its runs, timed or not, include those on the perfect crystal, and the semilocal search for the defect's structures."]}}